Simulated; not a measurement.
{"series": "Rh adatoms at steps of Re", "what_changes": "the step", "about": "These values are gathered from the members' own records, and the series may have further members that aren't given here. A pair of members is compared in the methods that have both. The methods disagree on it if two put it in opposite orders, each by more than any stated margin, and it's otherwise too close to tell if one is within that margin. Signs are counted likewise. A percentage is null where the mean size is within the margin. Agreement between methods doesn't show that they're right.", "quantities": [{"quantity": "barrier for hopping along the step's foot, in eV", "methods_and_checks": ["Plane-wave PAW in the DFT code. Sites and paths were searched on a learned potential that was corrected to each member's first method, and were converged in every semilocal one, while any hybrid's values are single points. The steps lie only four to six rows apart, and wider terraces weren't tried. That, the slab's thinness and its k-mesh can each move a small value by a large part of itself. A barrier for hopping is the highest saddle on the lowest route that was found from the adatom's lowest site to a copy of it, less that site's energy. Against 5 measured barriers along steps, r²SCAN+rVV10's median error is 35% (0.27 eV), and against 10 measured Ehrlich–Schwoebel barriers it is 0.15 eV (120% of their mean size), with 0.68 eV the worst. PBEsol's are 39% and 136%, and RPBE's 30% and 98%. Always guessing the median measured value would err by 18% and 0.05 eV (44%), so both miss our marks. It was noticed afterwards that one measured descent probably counts from a trap at the step's brink. Counted so, r²SCAN+rVV10's median error falls to 0.10 eV (85%), which still misses. Real steps have kinks, at which descent can be easier."], "members": [{"member": "a B step (with a triangular microfacet) of Re(0001)", "r²SCAN+rVV10": 0.492, "PBEsol": 0.539, "RPBE": 0.441}, {"member": "an A step (with a square microfacet) of Re(0001)", "r²SCAN+rVV10": 1.148, "PBEsol": 1.163, "RPBE": 1.063}], "agreement": {"margin": 0.02, "all methods": {"on_each_member's_sign": {"agree": 2, "disagree": 0}, "on_each_pair's_order": {"agree": 1, "disagree": 0}}, "PBEsol against r²SCAN+rVV10": {"on_each_member's_sign": {"agree": 2, "disagree": 0}, "on_each_pair's_order": {"agree": 1, "disagree": 0}, "mean_difference": 0.031, "mean_absolute_difference_as_percent_of_the_mean_size": 3.8, "mean_absolute_difference_in_changes_between_members_as_percent_of_their_mean_size": 4.9}, "RPBE against r²SCAN+rVV10": {"on_each_member's_sign": {"agree": 2, "disagree": 0}, "on_each_pair's_order": {"agree": 1, "disagree": 0}, "mean_difference": -0.068, "mean_absolute_difference_as_percent_of_the_mean_size": 8.3, "mean_absolute_difference_in_changes_between_members_as_percent_of_their_mean_size": 5.2}}}, {"quantity": "Ehrlich–Schwoebel barrier, by a hop, in eV", "methods_and_checks": ["Plane-wave PAW in the DFT code. Sites and paths were searched on a learned potential that was corrected to each member's first method, and were converged in every semilocal one, while any hybrid's values are single points. The steps lie only four to six rows apart, and wider terraces weren't tried. That, the slab's thinness and its k-mesh can each move a small value by a large part of itself. An Ehrlich–Schwoebel barrier is the descent's saddle less that of the terrace's hop. Against 5 measured barriers along steps, r²SCAN+rVV10's median error is 35% (0.27 eV), and against 10 measured Ehrlich–Schwoebel barriers it is 0.15 eV (120% of their mean size), with 0.68 eV the worst. PBEsol's are 39% and 136%, and RPBE's 30% and 98%. Always guessing the median measured value would err by 18% and 0.05 eV (44%), so both miss our marks. It was noticed afterwards that one measured descent probably counts from a trap at the step's brink. Counted so, r²SCAN+rVV10's median error falls to 0.10 eV (85%), which still misses. Real steps have kinks, at which descent can be easier."], "members": [{"member": "a B step (with a triangular microfacet) of Re(0001)", "r²SCAN+rVV10": 0.095, "PBEsol": 0.133, "RPBE": 0.021}, {"member": "an A step (with a square microfacet) of Re(0001)", "r²SCAN+rVV10": 0.145, "PBEsol": 0.211, "RPBE": 0.076}], "agreement": {"margin": 0.02, "all methods": {"on_each_member's_sign": {"agree": 2, "disagree": 0}, "on_each_pair's_order": {"agree": 1, "disagree": 0}}, "PBEsol against r²SCAN+rVV10": {"on_each_member's_sign": {"agree": 2, "disagree": 0}, "on_each_pair's_order": {"agree": 1, "disagree": 0}, "mean_difference": 0.052, "mean_absolute_difference_as_percent_of_the_mean_size": 43.3, "mean_absolute_difference_in_changes_between_members_as_percent_of_their_mean_size": 56.0}, "RPBE against r²SCAN+rVV10": {"on_each_member's_sign": {"agree": 2, "disagree": 0}, "on_each_pair's_order": {"agree": 1, "disagree": 0}, "mean_difference": -0.0715, "mean_absolute_difference_as_percent_of_the_mean_size": 59.6, "mean_absolute_difference_in_changes_between_members_as_percent_of_their_mean_size": 10.0}}}, {"quantity": "Ehrlich–Schwoebel barrier, by exchange, in eV", "methods_and_checks": ["Plane-wave PAW in the DFT code. Sites and paths were searched on a learned potential that was corrected to each member's first method, and were converged in every semilocal one, while any hybrid's values are single points. The steps lie only four to six rows apart, and wider terraces weren't tried. That, the slab's thinness and its k-mesh can each move a small value by a large part of itself. An Ehrlich–Schwoebel barrier is the descent's saddle less that of the terrace's hop. Against 5 measured barriers along steps, r²SCAN+rVV10's median error is 35% (0.27 eV), and against 10 measured Ehrlich–Schwoebel barriers it is 0.15 eV (120% of their mean size), with 0.68 eV the worst. PBEsol's are 39% and 136%, and RPBE's 30% and 98%. Always guessing the median measured value would err by 18% and 0.05 eV (44%), so both miss our marks. It was noticed afterwards that one measured descent probably counts from a trap at the step's brink. Counted so, r²SCAN+rVV10's median error falls to 0.10 eV (85%), which still misses. Real steps have kinks, at which descent can be easier."], "members": [{"member": "a B step (with a triangular microfacet) of Re(0001)", "r²SCAN+rVV10": 0.286, "PBEsol": 0.388, "RPBE": 0.467}, {"member": "an A step (with a square microfacet) of Re(0001)", "r²SCAN+rVV10": 0.04, "PBEsol": 0.084, "RPBE": 0.18}], "agreement": {"margin": 0.02, "all methods": {"on_each_member's_sign": {"agree": 2, "disagree": 0}, "on_each_pair's_order": {"agree": 1, "disagree": 0}}, "PBEsol against r²SCAN+rVV10": {"on_each_member's_sign": {"agree": 2, "disagree": 0}, "on_each_pair's_order": {"agree": 1, "disagree": 0}, "mean_difference": 0.073, "mean_absolute_difference_as_percent_of_the_mean_size": 44.8, "mean_absolute_difference_in_changes_between_members_as_percent_of_their_mean_size": 23.6}, "RPBE against r²SCAN+rVV10": {"on_each_member's_sign": {"agree": 2, "disagree": 0}, "on_each_pair's_order": {"agree": 1, "disagree": 0}, "mean_difference": 0.161, "mean_absolute_difference_as_percent_of_the_mean_size": 98.5, "mean_absolute_difference_in_changes_between_members_as_percent_of_their_mean_size": 16.7}}}, {"quantity": "energy at the step's foot, from the terrace, in eV", "methods_and_checks": ["Plane-wave PAW in the DFT code. Sites and paths were searched on a learned potential that was corrected to each member's first method, and were converged in every semilocal one, while any hybrid's values are single points. The steps lie only four to six rows apart, and wider terraces weren't tried. That, the slab's thinness and its k-mesh can each move a small value by a large part of itself. It is negative where the step's foot binds the adatom more strongly than the terrace does. It wasn't checked against measurements."], "members": [{"member": "a B step (with a triangular microfacet) of Re(0001)", "r²SCAN+rVV10": -0.745, "PBEsol": -0.768, "RPBE": -0.563}, {"member": "an A step (with a square microfacet) of Re(0001)", "r²SCAN+rVV10": -1.24, "PBEsol": -1.225, "RPBE": -1.037}], "agreement": {"margin": 0.02, "all methods": {"on_each_member's_sign": {"agree": 2, "disagree": 0}, "on_each_pair's_order": {"agree": 1, "disagree": 0}}, "PBEsol against r²SCAN+rVV10": {"on_each_member's_sign": {"agree": 2, "disagree": 0}, "on_each_pair's_order": {"agree": 1, "disagree": 0}, "mean_difference": -0.004, "mean_absolute_difference_as_percent_of_the_mean_size": 1.9, "mean_absolute_difference_in_changes_between_members_as_percent_of_their_mean_size": 7.7}, "RPBE against r²SCAN+rVV10": {"on_each_member's_sign": {"agree": 2, "disagree": 0}, "on_each_pair's_order": {"agree": 1, "disagree": 0}, "mean_difference": 0.193, "mean_absolute_difference_as_percent_of_the_mean_size": 19.4, "mean_absolute_difference_in_changes_between_members_as_percent_of_their_mean_size": 4.2}}}, {"quantity": "adsorption energy at the step's foot, in eV", "methods_and_checks": ["Plane-wave PAW in the DFT code. Sites and paths were searched on a learned potential that was corrected to each member's first method, and were converged in every semilocal one, while any hybrid's values are single points. The steps lie only four to six rows apart, and wider terraces weren't tried. That, the slab's thinness and its k-mesh can each move a small value by a large part of itself. An adsorption energy is from the clean slab and the free atom, and is negative where the atom binds. Against 26 measured adsorption energies of metal atoms, nearly all on metals, r²SCAN+rVV10's median error is 26% (0.53 eV; always guessing the measured median gives 15%), and it binds too strongly in 21. That misses our mark of 10%."], "members": [{"member": "a B step (with a triangular microfacet) of Re(0001)", "r²SCAN+rVV10": -6.137, "PBEsol": -7.0, "RPBE": -5.46}, {"member": "an A step (with a square microfacet) of Re(0001)", "r²SCAN+rVV10": -6.755, "PBEsol": -7.574, "RPBE": -6.043}], "agreement": {"margin": 0.02, "all methods": {"on_each_member's_sign": {"agree": 2, "disagree": 0}, "on_each_pair's_order": {"agree": 1, "disagree": 0}}, "PBEsol against r²SCAN+rVV10": {"on_each_member's_sign": {"agree": 2, "disagree": 0}, "on_each_pair's_order": {"agree": 1, "disagree": 0}, "mean_difference": -0.841, "mean_absolute_difference_as_percent_of_the_mean_size": 13.0, "mean_absolute_difference_in_changes_between_members_as_percent_of_their_mean_size": 7.1}, "RPBE against r²SCAN+rVV10": {"on_each_member's_sign": {"agree": 2, "disagree": 0}, "on_each_pair's_order": {"agree": 1, "disagree": 0}, "mean_difference": 0.694, "mean_absolute_difference_as_percent_of_the_mean_size": 10.8, "mean_absolute_difference_in_changes_between_members_as_percent_of_their_mean_size": 5.7}}}]}